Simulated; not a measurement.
{"formula": "CoPd4Pt5", "space_group": "P4/mmm", "property": "plasma frequency and Fermi velocity", "method": {"name": "r²SCAN", "program": "The DFT code and BoltzTraP2 26.3.1", "known_error": "In our tests on 28 metals, its plasma frequencies missed the measured ones by 13% in the median and were mostly too high, most of all in the magnets Fe and FeSn, at 1.7 and 2.6 times the measured."}, "notes": ["The sums over the Fermi surface are at 300 K, without spin–orbit coupling. The plasma frequency is Drude's, unscreened. All electrons are taken to have one mean free path λ, which isn't calculated. Correlations that make electrons heavier are left out.", "These are the figures of the magnetic order that is given, and can change much with that order.", "The remaining notes are on the crystal's structure and ground state.", "r²SCAN puts the magnetic metals Cr, Fe and Co too low in energy beside many of their compounds, so one that has been made can seem unstable, most of all where that element is among its competing phases.", "r²SCAN can give a metal moments that are too large, or that the real one lacks, and can choose the wrong order."], "caution": "Some of these results are doubtful; see the notes after them.", "structure": {"cell": {"a": 2.742, "c": 19.604}, "sites": [["Co", "1a", 0, 0, 0], ["Pd", "2g", 0, 0, 0.1943], ["Pd", "2g", 0, 0, 0.3983], ["Pt", "1d", 0.5, 0.5, 0.5], ["Pt", "2h", 0.5, 0.5, 0.0903], ["Pt", "2h", 0.5, 0.5, 0.2968]], "relaxed_in": "r²SCAN", "starting_structure": "a calculated one from the Alexandria database"}, "values": {"plasma_frequency_eV": 6.17, "rms_fermi_velocity_1e5_m_per_s": 3.93, "resistivity_times_mean_free_path_1e-16_ohm_m2": 6.47, "lowest_plasma_frequency_eV": 4.81, "highest_plasma_frequency_eV": 6.76, "resistivity_times_mean_free_path_along_best_axis_1e-16_ohm_m2": 5.36, "resistivity_times_mean_free_path_along_worst_axis_1e-16_ohm_m2": 11.1, "spin_polarisation_of_current_percent": 15}, "ground_state": {"method": "r²SCAN", "program": "dft", "energy_above_hull_meV_per_atom": 10, "magnetic_order": "ferromagnetic"}, "notes_on_the_results": {"notes": ["The plasma frequency is 6.76 eV in the ab plane and 4.81 along c, with a root mean square of 6.17.", "The resistivity times λ is 5.36 × 10⁻¹⁶ Ω m² in the ab plane and 11.1 along c, with a harmonic mean of 6.47.", "The mean plasma frequency is 4.69 eV for the majority spin and 4.02 eV for the minority spin, which add in squares. In these sums the two spins have 0.48 and 0.90 states per eV and atom, with root-mean-square velocities of 5.06 and 3.17 × 10⁵ m/s. With one relaxation time, the current's spin polarisation is 15%, in favour of the majority spin.", "A check of the slopes at some points suggests that the interpolation makes the plasma frequency about 4% too low."]}, "run_times": {"this_property": ["r²SCAN single point with band energies, 80 runs (10 atoms, 676 k-points, spin-polarised): from 24 s (bands at 77 k-points) to 47 s (bands at 365 k-points) on 16 vCPUs, summing to 45 min.", "BoltzTraP2, band interpolation and Boltzmann transport, 5 runs (10 atoms): from 37 s (44 bands, 77 irreducible k-points) to 93 s (45 bands, 2,379 irreducible k-points) on 4 vCPUs (AMD EPYC), summing to 4.5 min.", "BoltzTraP2, band interpolation and Boltzmann transport (10 atoms, 45 bands, 6,125 irreducible k-points): 4.6 min on 32 vCPUs (AMD EPYC).", "Together these used 15 vCPU-hours."]}}